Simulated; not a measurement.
{"formula": "Cr0.75Ti0.25N", "space_group": "Fm-3m", "property": "random alloy", "of": {"alloy": "Cr1-xTixN", "x": 0.25}, "method": {"name": "r²SCAN on a special quasirandom cell of 64 atoms, at 0 K and without the entropy of mixing", "program": "The DFT code, and icet 4.0 for the arrangement", "known_error": "We have no test on such alloys, and in our tests on eight alloys of two metals, the mixing energy missed the measured or fitted one by 17 meV per atom on average, and by 48 in Cu–Au."}, "notes": ["The cell's spins were started in the antiferromagnetic order that was found for CrN. No other start was tried, so a lower state may exist, and a real alloy's spins may be disordered. The mixing energy is taken from each end member's own lowest state, which for TiN has no moments.", "In our tests on metals, r²SCAN made strong magnets' moments 14% too large on average, and gave moments to many that have no magnetic order, which can also shift a mixing energy.", "Without a U, r²SCAN's gap in a compound with moments on an open d shell can be several times too narrow, or missing.", "The distances are means over each shared site's 6 nearest atoms."], "values": {"mixing_energy_meV_per_atom": 40.7, "interaction_parameter_eV_per_shared_site": 0.434, "formation_energy_eV_per_atom": -1.092, "net_spin_moment_μB_per_atom": null, "mean_sizes_of_spin_moments_in_atomic_spheres_μB": {"Cr": 2.31, "Ti": 0.23}, "density_g_per_cm3": 5.95, "volume_Å3_per_atom": 9.07, "volume_above_vegards_law_percent": 0.5, "mean_nearest_neighbour_distances_Å": {"Cr–N": 2.08, "Ti–N": 2.1}}, "structure": {"cell": {"a": 4.172}, "sites": [[{"Cr": 0.75, "Ti": 0.25}, "4a", 0, 0, 0], ["N", "4b", 0.5, 0.5, 0.5]], "relaxed_in": "r²SCAN", "starting_structure": "one between the relaxed CrN and TiN, both begun in the structure of CrN, which is a measured one from the Crystallography Open Database"}, "ground_state": {"method": "r²SCAN", "program": "dft", "energy_above_hull_meV_per_atom": 41}, "notes_on_the_results": {"notes": ["The cell has no gap in r²SCAN, so HSE06 wasn't run.", "The mixing energy takes the end members on the cell's own k-points, and would be 40.5 meV per atom with them on their usual meshes. In our tests on small cells of metals, the k-points left errors of up to 4 meV per atom in the mixing energy.", "The cell's net moment of 0.03 μB per atom doesn't count as a value, since it depends on how this one arrangement shares the atoms between the two directions of spin.", "The structure is the supercell's average, in CrN's symmetry, and the atoms lie up to 0.12 Å from its sites. A learned potential took the relaxation's first steps, and DFT finished it.", "The formation energy is relative to antiferromagnetic bcc Cr, ω-Ti (lower in r²SCAN than its usual form) and N₂ molecules."]}, "run_times": {"this_property": ["r²SCAN single point, 13 runs: from 2 s (2 atoms, 8×8×8 k-mesh, spin-polarised) to 16 s (8 atoms, 1,024 k-points, spin-polarised, light settings) on 4 vCPUs, summing to 96 s.", "r²SCAN single point, 2 runs (8 atoms, 1,024 k-points, spin-polarised, light settings): 7 to 9 s each on 16 vCPUs (AMD EPYC).", "r²SCAN relaxation, 6 runs (spin-polarised): from 5 s (2 atoms, 17×17×17 k-mesh, 6 steps) to 13 s (8 atoms, 256 k-points, 7 steps) on 4 vCPUs, summing to 53 s.", "r²SCAN relaxation, 2 runs (8 atoms, spin-polarised): 6 s (270 k-points, 8 steps) and 8 s (486 k-points, 7 steps) on 16 vCPUs.", "r²SCAN single point with band energies, 3 runs (8 atoms, 864 k-points, spin-polarised): from 8 s (bands at 10 k-points) to 17 s (bands at 301 k-points) on 4 vCPUs, summing to 38 s.", "The learned potential PET-MAD, first guess at the structure, which DFT may not use (2 atoms): 12 s on 4 vCPUs (AMD EPYC).", "r²SCAN single point, 6 runs (2 atoms): from 2 s (432 k-points, spin-polarised) to 4 s (4,608 k-points) on 4 vCPUs (AMD EPYC), summing to 18 s.", "r²SCAN single point, 2 runs (spin-polarised): 6 s (8 atoms, 1,152 k-points) and 3.7 min (64 atoms, 144 k-points) on 16 vCPUs (AMD EPYC).", "r²SCAN relaxation, 5 runs (2 atoms): from 4 s (12×12×12 k-mesh, spin-polarised, 2 steps) to 6 s (22×22×22 k-mesh, 4 steps) on 4 vCPUs (AMD EPYC), summing to 26 s.", "r²SCAN relaxation (64 atoms, 90 k-points, spin-polarised, 7 steps): 6.9 min on 16 vCPUs (AMD EPYC).", "r²SCAN single point with band energies (2 atoms, 13×13×13 k-mesh, bands at 332 k-points): 3 s on 4 vCPUs (AMD EPYC).", "The learned potential PET-OMat, relaxations of the shaken end members, with the choice of their supercell (64 atoms): 18 s on 4 vCPUs (AMD EPYC).", "icet and the learned potential PET-OMat, search for a special quasirandom structure, and its relaxation to start DFT from (64 atoms): 21 s on 4 vCPUs (AMD EPYC).", "Together these used 3.3 vCPU-hours.", "Its runs, timed or not, include those on its pure end members."]}}